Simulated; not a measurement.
{"formula": "V2Ni9Al", "space_group": "P4/mmm", "property": "magnetocrystalline anisotropy and orbital moments", "method": {"name": "r²SCAN with spin–orbit coupling, in the projected form, by second variation, summed by tetrahedra", "program": "dft", "known_error": "On 20 ferromagnetic metals in our tests, given their measured structures and orders, it had the measured easy direction for 16 and the anisotropy constant within a factor of two for 10, but another order can reverse its sign. r²SCAN has no unique form for spins that can tilt. On 60 random magnets with small cells, in the DFT code but with smearing, older PAW data and coarser k-meshes, the spin–orbit part in its multicollinear form, which we trust less, differed from the projected form's by a median of 21%, and had the other sign for 6. In the projected form, second variation came within 10% of self-consistent runs for 56 of the 58 of those that had both."}, "notes": ["The anisotropy is for 0 K, and includes the dipolar energy. We haven't tested the orbital moments against measurements.", "The remaining notes are on the crystal's structure and ground state.", "r²SCAN can give a metal moments that are too large, or that the real one lacks, and can choose the wrong order."], "caution": "The crystal's structure or ground state is in some doubt; see the notes after the results.", "values": {"anisotropy_constant_MJ_per_m3": -0.019, "anisotropy_energy_meV_per_magnetic_atom": -0.0078, "easy_plane_at_right_angles_to": "c", "direction_is_clear_of_the_k_point_error": true, "orbital_moments_μB": {"spins along c": {"V": -0.01}, "spins along a": {"V": -0.005}}}, "structure": {"cell": {"a": 3.518, "c": 10.571}, "sites": [["V", "2g", 0, 0, 0.3301], ["Ni", "1c", 0.5, 0.5, 0], ["Ni", "2e", 0, 0.5, 0.5], ["Ni", "2h", 0.5, 0.5, 0.3348], ["Ni", "4i", 0, 0.5, 0.17], ["Al", "1a", 0, 0, 0]], "relaxed_in": "r²SCAN", "starting_structure": "a calculated one from the Alexandria database"}, "ground_state": {"method": "r²SCAN", "program": "dft", "energy_above_hull_meV_per_atom": 24, "magnetic_order": "antiferromagnetic", "kind_of_order_is_decided_in_this_method": false}, "notes_on_the_results": {"notes": ["In the calculated order, spins are opposed in all of the V–V pairs at 3.52 Å and in all at 3.59 Å. The real crystal's pattern can be another.", "Spin–orbit coupling is added to the collinear state by second variation. In r²SCAN the spin moments within atomic spheres are V ±0.52 μB.", "The spins lie in the plane at right angles to c. Along c they cost 0.0078 meV per magnetic atom more, so K = −0.0192 MJ/m³, to within about 0.0070 from the k-points and how they are summed.", "In meV per magnetic atom, the energy along a less that along c is made of −0.0104 from spin–orbit coupling in second variation with smearing, +0.0022 from removing the smearing and +0.0004 from the dipolar fields between the atoms (without a sample's shape). Half the change in each element's spin–orbit energy is V +0.0124, Ni −0.0228, Al −0.0001. That splits what two elements cause together equally between them, and would add up to the first part if second order were exact.", "Orbital moments are means over a site's atoms, projected on orthogonalised (Löwdin) atomic orbitals, in second variation, and positive where parallel to the atom's spin.", "The dipolar part is summed over the spin density of the run without spin–orbit coupling. It leaves out each atom's field on itself, taking an atom to be all the points that lie nearest to it. With touching spheres as the atoms, it would be +0.0003 meV per magnetic atom, in place of +0.0004.", "In its projected form, r²SCAN sees the spin density only along the direction that is being tested, so a tilt of the spins away from that direction has no exchange field.", "The finest k-mesh has 1,152 points. The directions' energies are summed on it by tetrahedra, which have no smearing but converge more slowly with the k-mesh. The density, the spin and orbital moments and the elements' shares have a Gaussian smearing of 0.1 eV. The PAW data and the cutoff, of 528 eV, are the defaults of the DFT code.", "The remaining notes are on the crystal's structure and ground state.", "The magnetic order is undecided, since the lowest states are too close to rank with confidence."]}, "run_times": {"this_property": ["r²SCAN single point (24 atoms, 144 k-points, spin-polarised): 62 s on 8 vCPUs (Intel Xeon).", "NumPy and SciPy, dipolar sum over the spin density: 19 s on 8 vCPUs (Intel Xeon).", "r²SCAN single point with force-theorem magnetic anisotropy, continued from the converged state (24 atoms, 144 k-points, 1,152-point k-mesh for the non-self-consistent bands, spin-polarised): 12 min on 8 vCPUs (Intel Xeon).", "Together these used 1.8 vCPU-hours."]}}